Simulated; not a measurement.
{"series": "Exchange of X in WX6 with SiH4, giving the hydride and SiH3–X, in the gas", "what_changes": "the ligand X", "about": "These values are gathered from the members' own records, and the series may have further members that aren't given here. A pair of members is compared in the methods that have both. The methods disagree on it if two put it in opposite orders, each by more than any stated margin, and it's otherwise too close to tell if one is within that margin. Signs are counted likewise. A percentage is null where the mean size is within the margin. Agreement between methods doesn't show that they're right.", "quantities": [{"quantity": "the reaction's enthalpy at 298 K, in kJ/mol", "methods_and_checks": ["Single points, in Gaussian bases, on PBE0-D3(BJ) structures, with shared vibrational and spin–orbit terms. CCSD(T) is in a triple-zeta basis, with MP2's correction to quadruple zeta. A member may never have been made. The check that follows covers only the members that are marked as within it. On 30 measured exchange enthalpies (nearly all the mean, per ligand, of replacing all of a centre's halides, methyls or hydrides with HF or water), ωB97M-V is off by a mean of 5 kJ/mol (11%), and passes the marks that were set beforehand."], "members": [{"member": "WF6 (X = F)", "ωB97M-V": 42.2, "PBE0-D3(BJ)": 45.6, "r²SCAN-D4": 57.3, "ωB97M(2)": 48.4, "CCSD(T)": 48.0}, {"member": "WCl6 (X = Cl)", "ωB97M-V": -19.6, "PBE0-D3(BJ)": -1.6, "r²SCAN-D4": 16.1, "ωB97M(2)": -3.8, "CCSD(T)": -8.1}, {"member": "WBr6 (X = Br)", "ωB97M-V": -42.4, "PBE0-D3(BJ)": -17.8, "r²SCAN-D4": 0.1, "ωB97M(2)": -18.2, "CCSD(T)": -24.3}], "agreement": {"margin": 4.0, "all methods": {"on_each_member's_sign": {"agree": 1, "disagree": 1, "too_close_to_tell": 1}, "on_each_pair's_order": {"agree": 3, "disagree": 0}}, "PBE0-D3(BJ) against ωB97M-V": {"on_each_member's_sign": {"agree": 2, "disagree": 0, "too_close_to_tell": 1}, "on_each_pair's_order": {"agree": 3, "disagree": 0}, "mean_difference": 15.3, "mean_absolute_difference_as_percent_of_the_mean_size": 44.1, "mean_absolute_difference_in_changes_between_members_as_percent_of_their_mean_size": 25.1}, "r²SCAN-D4 against ωB97M-V": {"on_each_member's_sign": {"agree": 1, "disagree": 1, "too_close_to_tell": 1}, "on_each_pair's_order": {"agree": 3, "disagree": 0}, "mean_difference": 31.1, "mean_absolute_difference_as_percent_of_the_mean_size": 89.5, "mean_absolute_difference_in_changes_between_members_as_percent_of_their_mean_size": 32.4}, "ωB97M(2) against ωB97M-V": {"on_each_member's_sign": {"agree": 2, "disagree": 0, "too_close_to_tell": 1}, "on_each_pair's_order": {"agree": 3, "disagree": 0}, "mean_difference": 15.4, "mean_absolute_difference_as_percent_of_the_mean_size": 44.3, "mean_absolute_difference_in_changes_between_members_as_percent_of_their_mean_size": 21.3}, "CCSD(T) against ωB97M-V": {"on_each_member's_sign": {"agree": 3, "disagree": 0}, "on_each_pair's_order": {"agree": 3, "disagree": 0}, "mean_difference": 11.8, "mean_absolute_difference_as_percent_of_the_mean_size": 34.0, "mean_absolute_difference_in_changes_between_members_as_percent_of_their_mean_size": 14.5}}}, {"quantity": "the saddle point's enthalpy over the separate reactants at 298 K, in kJ/mol", "methods_and_checks": ["Single points, in Gaussian bases, on PBE0-D3(BJ) structures, with shared vibrational and spin–orbit terms. CCSD(T) is in a triple-zeta basis, with MP2's correction to quadruple zeta. A member may never have been made. The check that follows covers only the members that are marked as within it. A check on 9 measured activation energies (of β-hydride elimination from alkyls of B, Al and Ga, and of the decay of SiH4, Si2H6 and GeH4) missed its marks, as only 5 gave a saddle in PBE0. With ωB97M-V added for such saddles, 9 of the same cases give one, and ωB97M-V is off by a mean of 10 kJ/mol (6.3%), and most on Si2H6, whose saddle lies under its products. Its changes between like molecules are 83% off, and too few are clear for a verdict. Any complex of the two reactants isn't calculated here. Where a Lewis acid meets a base such as NH3 or H2O, the barrier from their complex can be higher by 100 kJ/mol or more."], "members": [{"member": "WF6 (X = F)", "ωB97M-V": 109.2, "PBE0-D3(BJ)": 106.4, "r²SCAN-D4": 105.0, "ωB97M(2)": 112.0, "CCSD(T)": 117.9}, {"member": "WCl6 (X = Cl)", "note": "PBE0-D3(BJ) gave no saddle here that could be followed down to both sides, so for this barrier the structures and vibrations of the saddle and the reactants are ωB97M-V's.", "ωB97M-V": 85.3, "PBE0-D3(BJ)": 91.4, "r²SCAN-D4": 107.4, "ωB97M(2)": 86.4, "CCSD(T)": 89.3}], "agreement": {"margin": 4.0, "all methods": {"on_each_member's_sign": {"agree": 2, "disagree": 0}, "on_each_pair's_order": {"agree": 0, "disagree": 0, "too_close_to_tell": 1}}, "PBE0-D3(BJ) against ωB97M-V": {"on_each_member's_sign": {"agree": 2, "disagree": 0}, "on_each_pair's_order": {"agree": 1, "disagree": 0}, "mean_difference": 1.65, "mean_absolute_difference_as_percent_of_the_mean_size": 4.6, "mean_absolute_difference_in_changes_between_members_as_percent_of_their_mean_size": 37.2}, "r²SCAN-D4 against ωB97M-V": {"on_each_member's_sign": {"agree": 2, "disagree": 0}, "on_each_pair's_order": {"agree": 0, "disagree": 0, "too_close_to_tell": 1}, "mean_difference": 8.95, "mean_absolute_difference_as_percent_of_the_mean_size": 13.5, "mean_absolute_difference_in_changes_between_members_as_percent_of_their_mean_size": 110.0}, "ωB97M(2) against ωB97M-V": {"on_each_member's_sign": {"agree": 2, "disagree": 0}, "on_each_pair's_order": {"agree": 1, "disagree": 0}, "mean_difference": 1.95, "mean_absolute_difference_as_percent_of_the_mean_size": 2.0, "mean_absolute_difference_in_changes_between_members_as_percent_of_their_mean_size": 7.1}, "CCSD(T) against ωB97M-V": {"on_each_member's_sign": {"agree": 2, "disagree": 0}, "on_each_pair's_order": {"agree": 1, "disagree": 0}, "mean_difference": 6.35, "mean_absolute_difference_as_percent_of_the_mean_size": 6.5, "mean_absolute_difference_in_changes_between_members_as_percent_of_their_mean_size": 19.7}}}]}